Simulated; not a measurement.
{"formula": "CaPd3Sb", "space_group": "Imma", "property": "optical response and colour of a metal", "method": {"name": "r²SCAN", "program": "dft", "known_error": "In our tests on 21 metals, its reflectance near 633 nm missed the measured one by 4 percentage points in the median, but by 19 to 28 in copper, TiN and AuAl₂, and in an earlier test by 38 in VN."}, "notes": ["The spectrum is that of independent particles, without local fields or spin–orbit coupling. The free electrons' damping isn't calculated, but taken as 0.1 eV. The transitions between bands are smeared by 0.1 eV, and their lifetimes, which would smooth peaks and dips, are left out.", "A reflectance is a flat surface's at normal incidence, and the colour is that of its mirror reflection in daylight. They and ε are means over polarisations. The film is free-standing and has that mean ε, and the sunlight is AM1.5G. The sphere is far smaller than the wavelength, and a value for a range is a mean over photon energy.", "The lowest plasmon is taken as the first energy at which ε₁ rises through zero with an ε₂ under 2, or under 5 if that zero is sharp. The strongest peak of energy loss can lie far higher. Over 8 eV ε₁ often grazes zero, so the plasmon can be many eV wide, and another zero could have counted. Its energy hasn't been tested against measurement."], "values": {"unscreened_plasma_energy_of_free_electrons_eV": 3.74, "least_unscreened_plasma_energy_over_polarisations_eV": 3.02, "polarisation_of_plasmon_and_onset": "along c", "lowest_plasmon_eV": 10.61, "interband_onset_eV": null, "reflectance_percent": {"450 nm": 52, "550 nm": 57, "633 nm": 59, "650 nm": 60}, "permittivity_at_633_nm": {"ε1": -6.5, "ε2": 19}, "interband_ε2": {"0.5 eV": 30, "0.75 eV": 27, "1 eV": 29, "1.25 eV": 29, "1.5 eV": 30, "2 eV": 18, "3 eV": 9.5, "5 eV": 4.9}, "plasmonic_quality_−ε1/ε2_at_633_nm": 0.34, "colour_CIELAB": {"L*": 80, "a*": 0, "b*": 5, "C*": 5}, "sunlight_absorbed_by_an_opaque_piece_percent": 41, "daylight_through_a_10_nm_film_percent": 28, "width_of_hyperbolic_range_eV": 0.0, "absorption_of_a_small_sphere_in_water_um2_per_um3": {"400 to 700 nm": 21, "700 to 1350 nm": 5.1}, "mean_interband_ε2_from_800_to_2500_nm": 29}, "structure": {"cell": {"a": 5.518, "b": 7.957, "c": 9.02}, "sites": [["Ca", "4e", 0, 0.25, 0.4954], ["Pd", "4e", 0, 0.25, 0.8144], ["Pd", "8g", 0.25, 0.0581, 0.25], ["Sb", "4a", 0, 0, 0]], "relaxed_in": "r²SCAN", "starting_structure": "a calculated one from the Alexandria database"}, "ground_state": {"method": "r²SCAN", "program": "dft", "energy_above_hull_meV_per_atom": 84, "magnetic_order": "none"}, "notes_on_the_results": {"notes": ["The free electrons' plasma energy is 3.74 eV (4.0 along a, 3.0 along b and 4.1 along c). The plasmon is given for light polarised along c, where the crystal conducts best. That polarisation's ε₁ first rises through zero at 0.65 eV, but with an ε₂ of 24 that is too damped to count as a plasmon. The lowest zero that is sharp, or has little loss, is the plasmon at 10.61 eV.", "For light polarised along c, the ε₂ of the transitions between bands is already over 1 at 0.3 eV, the lowest energy that is looked at, so no onset is given. A clear window, in which it stays under 1 just above the plasmon, is looked for only where the plasmon lies under 5 eV.", "At 633 nm, by axis, ε is −2.1 + 16i along a, −5.6 + 15i along b and −12 + 26i along c. Depending on the polarisation, it reflects 53% along a, 58% along b and 67% along c, a contrast of 14 points.", "The absorption of a small sphere of it in water has no strong, clear peak between 0.5 and 5 eV, but rises to 77 μm² per μm³ by 5 eV. The sphere's plasmon needs ε₁ near −3.5 and a small ε₂.", "From 4.82 eV to 8 eV, the highest that is looked at, ε₁ is negative for one polarisation and positive for another, and that is the widest of several such stretches. But to count as hyperbolic it has to be larger in size than ε₂ in both, and no such range is 0.05 eV wide. Within that stretch it comes nearest at 7.80 eV, where ε is 0.33 + 3.7i along a, 0.90 + 2.8i along b and −1.0 + 2.6i along c."]}, "run_times": {"this_property": ["r²SCAN single point with independent-particle optics (10 atoms, 320 k-points, 80-point k-mesh for the optics, 178 bands, k·p interpolation between the k-points): 96 s on 4 vCPUs (Intel Xeon)."]}}